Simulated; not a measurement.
{"formula": "SrMgSb2", "space_group": "Pnma", "property": "Bader charges", "method": {"name": "r²SCAN+rVV10, with Bader's analysis of the density", "program": "our DFT code", "known_error": "In our tests on over 100 crystals, our DFT code's and VASP's mean charges of an element differed by 0.01 e in the median, and by about 0.3 e at most, in perchlorates, where our DFT code's match a calculation with all the electrons."}, "notes": ["Sites are numbered by element in the order of the structure's list, and are given only where an element's atoms differ by 0.05 e or more.", "A Bader charge is not an oxidation state: in a salt it's usually smaller, and in an alloy it also counts how the atoms share the space.", "Our own script averages the atoms' charges, and gives any maximum of the density on a bond between two like atoms of a non-metal or metalloid to those atoms.", "Electrons between the atoms, as in an electride, count as an atom's unless the density has a maximum there.", "The values leave out spin–orbit coupling."], "caution": "The crystal's structure or ground state is in some doubt; see the notes after the results.", "values": {"mean_charges_e": {"Sr": 1.41, "Mg": 1.54, "Sb": -1.48}, "charges_of_unlike_sites_e": {"Sb1": -0.66, "Sb2": -2.29}, "mean_basin_volumes_Å3": {"Sr": 20.9, "Mg": 7.2, "Sb": 45.6}}, "structure": {"cell": {"a": 23.613, "b": 4.469, "c": 4.52}, "sites": [["Sr", "4c", 0.11, 0.25, 0.2228], ["Mg", "4c", 0.2503, 0.25, 0.7228], ["Sb", "4c", 0.0015, 0.25, 0.7137], ["Sb", "4c", 0.3257, 0.25, 0.2228]], "relaxed_in": "r²SCAN+rVV10", "starting_structure": "a calculated one from the Alexandria database"}, "ground_state": {"method": "r²SCAN+rVV10", "program": "our DFT code", "energy_above_hull_meV_per_atom": 21, "magnetic_order": "none"}, "notes_on_the_results": {"notes": ["The remaining notes are on the crystal's structure and ground state.", "The ground state's bands, in r²SCAN+rVV10, touch or overlap only slightly, and that functional can close a real gap."]}, "run_times": {"this_property": ["Our DFT code, r²SCAN+rVV10 single point with Bader charges (16 atoms, 84 k-points): 19 s on 16 vCPUs (AMD EPYC)."]}}